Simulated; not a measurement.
{"formula": "Sc3Fe", "space_group": "Immm", "property": "plasma frequency and Fermi velocity", "method": {"name": "r²SCAN", "program": "The DFT code and BoltzTraP2 26.3.1", "known_error": "In our tests on 28 metals, its plasma frequencies missed the measured ones by 13% in the median and were mostly too high, most of all in the magnets Fe and FeSn, at 1.7 and 2.6 times the measured."}, "notes": ["BoltzTraP2 interpolated the bands from 326 irreducible k-points. The sums over the Fermi surface are at 300 K, without spin–orbit coupling. The plasma frequency is Drude's, unscreened. All electrons are taken to have one mean free path λ, which isn't calculated. Correlations that make electrons heavier are left out.", "These are the figures of the magnetic order that is given, and can change much with that order.", "The remaining notes are on the crystal's structure and ground state.", "r²SCAN puts the magnetic metals Cr, Fe and Co too low in energy beside many of their compounds, so one that has been made can seem unstable, most of all where that element is among its competing phases.", "r²SCAN can give a metal moments that are too large, or that the real one lacks, and can choose the wrong order."], "caution": "The crystal's structure or ground state is in some doubt; see the notes after the results.", "structure": {"cell": {"a": 3.286, "b": 5.006, "c": 9.978}, "sites": [["Sc", "2a", 0, 0, 0], ["Sc", "4j", 0.5, 0, 0.2963], ["Fe", "2c", 0.5, 0.5, 0]], "relaxed_in": "r²SCAN", "starting_structure": "a calculated one from the Alexandria database"}, "values": {"plasma_frequency_eV": 2.41, "rms_fermi_velocity_1e5_m_per_s": 2.37, "resistivity_times_mean_free_path_1e-16_ohm_m2": 21.4, "lowest_plasma_frequency_eV": 1.4, "highest_plasma_frequency_eV": 3.25, "resistivity_times_mean_free_path_along_best_axis_1e-16_ohm_m2": 12.1, "resistivity_times_mean_free_path_along_worst_axis_1e-16_ohm_m2": 48.7}, "ground_state": {"method": "r²SCAN", "program": "dft", "energy_above_hull_meV_per_atom": 123, "magnetic_order": "antiferromagnetic"}, "notes_on_the_results": {"notes": ["The plasma frequency is 3.25 eV along a, 2.23 along c and 1.40 along b, with a root mean square of 2.41. On their own k-mesh, these sums have 0.81 states per eV and atom at the Fermi level.", "The resistivity times λ is 12.1 × 10⁻¹⁶ Ω m² along a, 27.1 along c and 48.7 along b, with a harmonic mean of 21.4.", "The remaining notes are on the crystal's structure and ground state.", "Another structure of this formula, one built by analogy in space group Pnma, lies 27 meV per atom below the crystal.", "In its magnetic order, a distortion strains the crystal by up to 0.7% and shifts atoms by up to 0.02 Å, which is averaged out in the structure that is given."]}, "run_times": {"this_property": ["r²SCAN single point with band energies, 3 runs (8 atoms, 525 k-points, spin-polarised): from 20 s (bands at 320 k-points) to 58 s (bands at 144 k-points) on 16 vCPUs, summing to 2.1 min.", "BoltzTraP2, band interpolation and Boltzmann transport, 2 runs (8 atoms, 14 bands): 3 s (144 irreducible k-points) and 4 s (326 irreducible k-points) on 4 vCPUs (AMD EPYC).", "Together these used 35 vCPU-minutes."]}}